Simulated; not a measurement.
{"series": "On surfaces of AlF₃, a metal atom takes 1 SCH₃ in exchange for the surface's halide", "what_changes": "the face or the site", "about": "These values are gathered from the members' own records, and the series may have further members that aren't given here. A pair of members is compared in the methods that have both. The methods disagree on it if two put it in opposite orders, each by more than any stated margin, and it's otherwise too close to tell if one is within that margin. Signs are counted likewise. A percentage is null where the mean size is within the margin. Agreement between methods doesn't show that they're right.", "quantities": [{"quantity": "the energy to take up the last ligand from its acid, in eV", "methods_and_checks": ["A model of a step in thermal atomic layer etching. Materials and reagents are varied systematically, so this pair needn't be a known or workable etch. Each value is the energy of its equation's right side less the left, so a large positive one is a very unfavourable step. What isn't in square brackets is a gas. Each gas is the one written molecule, though some would condense or form dimers, as those of Al and Ga do strongly. Plane-wave PAW DFT, with no zero-point terms. Learned potentials proposed the structures, r²SCAN+rVV10 converged them, and any other method is a single point on those. RPBE has no dispersion term, so can put a state that dispersion binds, as it does a large adsorbed molecule, far too high. This sort missed our check against the temperatures at which chlorosilanes and TiCl₄ begin to etch fluoride powders, which tests only an order. Over 17 cases, the energy of an atom's whole removal from one flat face in r²SCAN+rVV10 put 28 of 38 like pairs (74%) in the measured order, where the mark was 75% and chance gives 50%. Those cases rest on seven slabs, and no other ligand or sort of surface was tested. With two or more ligands on the atom, one search alone can miss a far lower form. "], "members": [{"member": "α-AlF₃(01-12) at its fivefold site", "note": "[surface] + CH₃SH → [Al with 1 SCH₃] + HF.", "r²SCAN+rVV10": 0.73, "HSE06-D3(BJ)": 0.61, "rev-vdW-DF2": 0.67, "RPBE": 1.05, "ωB97M-V": 0.7}, {"member": "α-AlF₃(01-12) at its sixfold site", "note": "[surface] + CH₃SH → [Al with 1 SCH₃] + HF.", "r²SCAN+rVV10": 0.79, "HSE06-D3(BJ)": 0.67, "rev-vdW-DF2": 0.74, "RPBE": 1.1, "ωB97M-V": 0.77}, {"member": "α-AlF₃(01-12) with one added AlF₃ unit", "note": "[surface] + CH₃SH → [Al with 1 SCH₃] + HF.", "r²SCAN+rVV10": 0.63, "HSE06-D3(BJ)": 0.44, "rev-vdW-DF2": 0.54, "RPBE": 0.84, "ωB97M-V": 0.6}], "agreement": {"margin": 0.03, "all methods but RPBE": {"on_each_member's_sign": {"agree": 3, "disagree": 0}, "on_each_pair's_order": {"agree": 3, "disagree": 0}}, "all methods": {"on_each_member's_sign": {"agree": 3, "disagree": 0}, "on_each_pair's_order": {"agree": 3, "disagree": 0}}, "HSE06-D3(BJ) against r²SCAN+rVV10": {"on_each_member's_sign": {"agree": 3, "disagree": 0}, "on_each_pair's_order": {"agree": 3, "disagree": 0}, "mean_difference": -0.143, "mean_absolute_difference_as_percent_of_the_mean_size": 20.0, "mean_absolute_difference_in_changes_between_members_as_percent_of_their_mean_size": 43.7}, "rev-vdW-DF2 against r²SCAN+rVV10": {"on_each_member's_sign": {"agree": 3, "disagree": 0}, "on_each_pair's_order": {"agree": 3, "disagree": 0}, "mean_difference": -0.0667, "mean_absolute_difference_as_percent_of_the_mean_size": 9.3, "mean_absolute_difference_in_changes_between_members_as_percent_of_their_mean_size": 25.0}, "ωB97M-V against r²SCAN+rVV10": {"on_each_member's_sign": {"agree": 3, "disagree": 0}, "on_each_pair's_order": {"agree": 3, "disagree": 0}, "mean_difference": -0.0267, "mean_absolute_difference_as_percent_of_the_mean_size": 3.7, "mean_absolute_difference_in_changes_between_members_as_percent_of_their_mean_size": 6.3}, "RPBE against r²SCAN+rVV10": {"on_each_member's_sign": {"agree": 3, "disagree": 0}, "on_each_pair's_order": {"agree": 3, "disagree": 0}, "mean_difference": 0.28, "mean_absolute_difference_as_percent_of_the_mean_size": 39.1, "mean_absolute_difference_in_changes_between_members_as_percent_of_their_mean_size": 68.8}}}, {"quantity": "the energy for the atom to leave with its ligands, in eV", "methods_and_checks": ["A model of a step in thermal atomic layer etching. Materials and reagents are varied systematically, so this pair needn't be a known or workable etch. Each value is the energy of its equation's right side less the left, so a large positive one is a very unfavourable step. What isn't in square brackets is a gas. Each gas is the one written molecule, though some would condense or form dimers, as those of Al and Ga do strongly. Plane-wave PAW DFT, with no zero-point terms. Learned potentials proposed the structures, r²SCAN+rVV10 converged them, and any other method is a single point on those. RPBE has no dispersion term, so can put a state that dispersion binds, as it does a large adsorbed molecule, far too high. This sort missed our check against the temperatures at which chlorosilanes and TiCl₄ begin to etch fluoride powders, which tests only an order. Over 17 cases, the energy of an atom's whole removal from one flat face in r²SCAN+rVV10 put 28 of 38 like pairs (74%) in the measured order, where the mark was 75% and chance gives 50%. Those cases rest on seven slabs, and no other ligand or sort of surface was tested. With two or more ligands on the atom, one search alone can miss a far lower form. "], "members": [{"member": "α-AlF₃(01-12) at its fivefold site", "note": "[Al with 1 SCH₃] → [vacancy] + AlF₂(SCH₃). In r²SCAN+rVV10 the vacancy can heal by 0.7 eV.", "r²SCAN+rVV10": 5.68, "HSE06-D3(BJ)": 5.25, "rev-vdW-DF2": 4.79, "RPBE": 2.86, "ωB97M-V": 5.49}, {"member": "α-AlF₃(01-12) at its sixfold site", "note": "[Al with 1 SCH₃] → [vacancy] + AlF₂(SCH₃). In r²SCAN+rVV10 the vacancy can heal by 0.8 eV.", "r²SCAN+rVV10": 5.69, "HSE06-D3(BJ)": 5.27, "rev-vdW-DF2": 4.78, "RPBE": 2.9, "ωB97M-V": 5.49}, {"member": "α-AlF₃(01-12) with one added AlF₃ unit", "note": "[Al with 1 SCH₃] → [vacancy] + AlF₂(SCH₃).", "r²SCAN+rVV10": 3.6, "HSE06-D3(BJ)": 3.38, "rev-vdW-DF2": 3.01, "RPBE": 1.65, "ωB97M-V": 3.45}], "agreement": {"margin": 0.03, "all methods but RPBE": {"on_each_member's_sign": {"agree": 3, "disagree": 0}, "on_each_pair's_order": {"agree": 2, "disagree": 0, "too_close_to_tell": 1}}, "all methods": {"on_each_member's_sign": {"agree": 3, "disagree": 0}, "on_each_pair's_order": {"agree": 2, "disagree": 0, "too_close_to_tell": 1}}, "HSE06-D3(BJ) against r²SCAN+rVV10": {"on_each_member's_sign": {"agree": 3, "disagree": 0}, "on_each_pair's_order": {"agree": 2, "disagree": 0, "too_close_to_tell": 1}, "mean_difference": -0.357, "mean_absolute_difference_as_percent_of_the_mean_size": 7.1, "mean_absolute_difference_in_changes_between_members_as_percent_of_their_mean_size": 10.0}, "rev-vdW-DF2 against r²SCAN+rVV10": {"on_each_member's_sign": {"agree": 3, "disagree": 0}, "on_each_pair's_order": {"agree": 2, "disagree": 0, "too_close_to_tell": 1}, "mean_difference": -0.797, "mean_absolute_difference_as_percent_of_the_mean_size": 16.0, "mean_absolute_difference_in_changes_between_members_as_percent_of_their_mean_size": 15.3}, "ωB97M-V against r²SCAN+rVV10": {"on_each_member's_sign": {"agree": 3, "disagree": 0}, "on_each_pair's_order": {"agree": 2, "disagree": 0, "too_close_to_tell": 1}, "mean_difference": -0.18, "mean_absolute_difference_as_percent_of_the_mean_size": 3.6, "mean_absolute_difference_in_changes_between_members_as_percent_of_their_mean_size": 2.4}, "RPBE against r²SCAN+rVV10": {"on_each_member's_sign": {"agree": 3, "disagree": 0}, "on_each_pair's_order": {"agree": 2, "disagree": 0, "too_close_to_tell": 1}, "mean_difference": -2.52, "mean_absolute_difference_as_percent_of_the_mean_size": 50.5, "mean_absolute_difference_in_changes_between_members_as_percent_of_their_mean_size": 41.6}}}, {"quantity": "the energy of the whole removal from this site, in eV", "methods_and_checks": ["A model of a step in thermal atomic layer etching. Materials and reagents are varied systematically, so this pair needn't be a known or workable etch. Each value is the energy of its equation's right side less the left, so a large positive one is a very unfavourable step. What isn't in square brackets is a gas. Each gas is the one written molecule, though some would condense or form dimers, as those of Al and Ga do strongly. Plane-wave PAW DFT, with no zero-point terms. Learned potentials proposed the structures, r²SCAN+rVV10 converged them, and any other method is a single point on those. RPBE has no dispersion term, so can put a state that dispersion binds, as it does a large adsorbed molecule, far too high. This sort missed our check against the temperatures at which chlorosilanes and TiCl₄ begin to etch fluoride powders, which tests only an order. Over 17 cases, the energy of an atom's whole removal from one flat face in r²SCAN+rVV10 put 28 of 38 like pairs (74%) in the measured order, where the mark was 75% and chance gives 50%. Those cases rest on seven slabs, and no other ligand or sort of surface was tested. With two or more ligands on the atom, one search alone can miss a far lower form. "], "members": [{"member": "α-AlF₃(01-12) at its fivefold site", "note": "[surface] + CH₃SH → [vacancy] + AlF₂(SCH₃) + HF. In r²SCAN+rVV10 the vacancy can heal by 0.7 eV.", "r²SCAN+rVV10": 6.41, "HSE06-D3(BJ)": 5.86, "rev-vdW-DF2": 5.46, "RPBE": 3.91, "ωB97M-V": 6.19}, {"member": "α-AlF₃(01-12) at its sixfold site", "note": "[surface] + CH₃SH → [vacancy] + AlF₂(SCH₃) + HF. In r²SCAN+rVV10 the vacancy can heal by 0.8 eV.", "r²SCAN+rVV10": 6.48, "HSE06-D3(BJ)": 5.93, "rev-vdW-DF2": 5.51, "RPBE": 3.99, "ωB97M-V": 6.25}, {"member": "α-AlF₃(01-12) with one added AlF₃ unit", "note": "[surface] + CH₃SH → [vacancy] + AlF₂(SCH₃) + HF.", "r²SCAN+rVV10": 4.23, "HSE06-D3(BJ)": 3.82, "rev-vdW-DF2": 3.55, "RPBE": 2.49, "ωB97M-V": 4.05}], "agreement": {"margin": 0.03, "all methods but RPBE": {"on_each_member's_sign": {"agree": 3, "disagree": 0}, "on_each_pair's_order": {"agree": 3, "disagree": 0}}, "all methods": {"on_each_member's_sign": {"agree": 3, "disagree": 0}, "on_each_pair's_order": {"agree": 3, "disagree": 0}}, "HSE06-D3(BJ) against r²SCAN+rVV10": {"on_each_member's_sign": {"agree": 3, "disagree": 0}, "on_each_pair's_order": {"agree": 3, "disagree": 0}, "mean_difference": -0.503, "mean_absolute_difference_as_percent_of_the_mean_size": 8.8, "mean_absolute_difference_in_changes_between_members_as_percent_of_their_mean_size": 6.2}, "rev-vdW-DF2 against r²SCAN+rVV10": {"on_each_member's_sign": {"agree": 3, "disagree": 0}, "on_each_pair's_order": {"agree": 3, "disagree": 0}, "mean_difference": -0.867, "mean_absolute_difference_as_percent_of_the_mean_size": 15.2, "mean_absolute_difference_in_changes_between_members_as_percent_of_their_mean_size": 12.9}, "ωB97M-V against r²SCAN+rVV10": {"on_each_member's_sign": {"agree": 3, "disagree": 0}, "on_each_pair's_order": {"agree": 3, "disagree": 0}, "mean_difference": -0.21, "mean_absolute_difference_as_percent_of_the_mean_size": 3.7, "mean_absolute_difference_in_changes_between_members_as_percent_of_their_mean_size": 2.2}, "RPBE against r²SCAN+rVV10": {"on_each_member's_sign": {"agree": 3, "disagree": 0}, "on_each_pair's_order": {"agree": 3, "disagree": 0}, "mean_difference": -2.24, "mean_absolute_difference_as_percent_of_the_mean_size": 39.3, "mean_absolute_difference_in_changes_between_members_as_percent_of_their_mean_size": 33.8}}}]}